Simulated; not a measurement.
{"formula": "SrCu2Zn", "space_group": "R-3m", "property": "electric field gradients and quadrupole couplings", "method": {"name": "r²SCAN", "program": "dft", "known_error": "In our tests on 74 crystals, 83 quadrupole couplings of various elements lay typically 10% from the measured ones, and within 25% four times in five, though small ones can be far off."}, "notes": ["The gradients are for atoms at rest. Vzz is the tensor's principal value of largest size. A coupling is the size of eQVzz/h, for the isotope's tabulated quadrupole moment Q (Stone, IAEA, INDC(NDS)-0833, 2021)."], "caution": "Some of these results are doubtful; see the notes after them.", "values": {"sites": {"Sr": {"Vzz_1e21_V_per_m2": -6.99, "asymmetry": 0.0, "isotope": "87Sr", "quadrupole_coupling_size_MHz": 51.5, "highest_NQR_line_MHz": 8.59}, "Cu": {"Vzz_1e21_V_per_m2": 6.18, "asymmetry": 0.0, "Vzz_axis": "along c", "isotope": "63Cu", "quadrupole_coupling_size_MHz": 32.9, "highest_NQR_line_MHz": 16.4}, "Zn": {"Vzz_1e21_V_per_m2": 8.21, "asymmetry": 0.0, "isotope": "67Zn", "quadrupole_coupling_size_MHz": 24.2, "highest_NQR_line_MHz": 7.27}}}, "structure": {"cell": {"a": 4.247, "c": 15.821}, "sites": [["Sr", "3a", 0, 0, 0], ["Cu", "6c", 0, 0, 0.1887], ["Zn", "3b", 0, 0, 0.5]], "relaxed_in": "r²SCAN", "starting_structure": "a calculated one from the Open Quantum Materials Database"}, "ground_state": {"method": "r²SCAN", "program": "dft", "energy_above_hull_meV_per_atom": 0, "magnetic_order": "none"}, "notes_on_the_results": {"notes": ["By Löwdin's projections, Cu's d orbitals hold 9.80 electrons, and dxy + dx²−y² − (dxz + dyz)/2 − dz² is −0.02, with z along the axis of Vzz. These counts move charge from anions to cations, so they compare only between sites with like neighbours, and to about 0.03 electron. A positive imbalance makes Vzz more positive, but uneven p orbitals, which aren't counted, often outweigh it.", "At Sr and Zn, a coarser mesh of k-points may change the gradient by up to a quarter, or by 0.04 × 10²¹ V/m² where it is small."]}, "run_times": {"this_property": ["r²SCAN single point with electric field gradients, 2 runs (4 atoms): 11 s (5,400 k-points) and 26 s (16,000 k-points) on 16 vCPUs (AMD EPYC).", "r²SCAN single point (4 atoms, 2,560 k-points): 24 s on 4 vCPUs (AMD EPYC).", "Together these used 11 vCPU-minutes."]}}